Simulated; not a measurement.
{"formula": "Nb3V5Ir4B8", "space_group": "Pm", "property": "relaxed structure and formation energy", "method": {"name": "r²SCAN", "program": "dft", "known_error": "On alloys and other crystals with few anions or none in our tests, it missed measured formation enthalpies by 0.05 eV per atom and volumes by 1.5% on average. Its competing phases and elements may have used any of our builds. Put on one zero, their energies agreed within 0.13 meV per atom in nine of ten, but about one magnetic run in fifty ended in another state."}, "notes": ["A learned potential took the relaxation's first steps, and DFT finished it. No distortion of lower symmetry was looked for, except any that an order of spins or orbitals brings, so the crystal may be unstable against one.", "The values with spin–orbit coupling rest on a further run, with no atom moved. All the others leave it out.", "The hull is built from a list of measured and predicted phases of these elements, in the same method. Most of those were relaxed by a learned potential and then loosely by DFT, which in a few left the potential's cell as it was.", "In our tests the cohesive energies of 22 transition metals missed by 0.4 eV per atom on average, and a compound carries its elements' errors in proportion.", "The states at the Fermi level are averaged over about 0.1 eV.", "A label such as Nb1 counts that element's sites, in the structure's order.", "Our list of phases has no other structure of this formula, so none was compared.", "The relaxed crystal is itself among the listed phases, one from the Materials Project."], "values": {"formation_energy_eV_per_atom": -0.749, "energy_above_hull_meV_per_atom": 81, "cohesive_energy_eV_per_atom": 6.78, "band_gap_eV": 0.0, "states_at_fermi_level_per_eV_per_atom": 0.51, "unenhanced_sommerfeld_coefficient_mJ_per_K2_per_mol_of_atoms": 1.21, "density_g_per_cm3": 10.64, "volume_Å3_per_atom": 10.83, "magnetic_order": "none", "formation_energy_with_spin_orbit_eV_per_atom": -0.751, "band_gap_with_spin_orbit_eV": 0.0, "states_at_fermi_level_with_spin_orbit_per_eV_per_atom": 0.51, "dimensions_of_bonding": 3, "is_polar": true, "nearest_neighbours_Å": {"B–B": 1.76, "Ir–B": 2.17, "V–B": 2.26, "Nb–B": 2.38}, "neighbours": {"Nb1": "5 B (2 at 2.38, 2 at 2.39 and 1 at 2.50 Å), 5 Ir (4 at 2.77 and 1 at 2.84 Å), 4 V (2 at 2.83, 1 at 2.84 and 1 at 3.10 Å) and 3 Nb (2 at 3.20 and 1 at 3.52 Å)", "Nb2": "5 B (2 at 2.38, 2 at 2.41 and 1 at 2.58 Å), 5 Ir (2 at 2.75, 2 at 2.78 and 1 at 2.81 Å), 4 V (2 at 2.83, 1 at 2.87 and 1 at 3.08 Å) and 3 Nb (2 at 3.20 and 1 at 3.52 Å)", "Nb3": "5 B (4 at 2.39 and 1 at 2.51 Å), 5 Ir (2 at 2.74, 2 at 2.77 and 1 at 2.82 Å), 4 V (2 at 2.84, 1 at 2.87 and 1 at 3.07 Å) and 2 Nb at 3.20 Å", "V1": "7 B (2 at 2.26, 4 at 2.30 and 1 at 2.60 Å), 3 Ir (2 at 2.70 and 1 at 2.84 Å), 3 V (1 at 2.75 and 2 at 3.20 Å) and 4 Nb (3 at 2.84 and 1 at 3.08 Å)", "V2": "7 B (4 at 2.28, 2 at 2.32 and 1 at 2.48 Å), 3 Ir (2 at 2.68 and 1 at 2.76 Å), 5 V (1 at 2.75, 2 at 2.79 and 2 at 3.20 Å) and 2 Nb at 2.87 and 3.10 Å", "V3": "7 B at 2.27 to 2.55 Å, 3 Ir (2 at 2.68 and 1 at 2.82 Å), 4 V (1 at 2.71, 1 at 3.04 and 2 at 3.20 Å) and 3 Nb (2 at 2.83 and 1 at 2.87 Å)", "V4": "7 B (4 at 2.28, 2 at 2.32 and 1 at 2.61 Å), 4 V (1 at 2.71, 1 at 2.79 and 2 at 3.20 Å), 3 Ir (2 at 2.74 and 1 at 2.78 Å) and 3 Nb (2 at 2.83 and 1 at 3.07 Å)", "V5": "5 B (2 at 2.30, 2 at 2.31 and 1 at 2.49 Å), 5 Ir (2 at 2.73, 1 at 2.76 and 2 at 2.77 Å) and 6 V (3 at 2.79, 1 at 3.04 and 2 at 3.20 Å)", "Ir1 and Ir2": "3 B at 2.17 to 2.34 Å, 1 Ir at 2.74 Å, 5 V at 2.68 to 2.84 Å and 3 Nb at 2.74 to 2.84 Å", "Ir3": "3 B (2 at 2.18 and 1 at 2.29 Å), 4 V (2 at 2.68, 1 at 2.76 and 1 at 2.78 Å), 4 Nb (2 at 2.77 and 2 at 2.78 Å) and 1 Ir at 2.83 Å", "Ir4": "3 B (2 at 2.20 and 1 at 2.31 Å), 3 V (2 at 2.70 and 1 at 2.82 Å), 5 Nb (2 at 2.75, 2 at 2.77 and 1 at 2.82 Å) and 1 Ir at 2.83 Å", "B1": "1 B at 1.77 Å, 2 Ir at 2.18 Å, 5 V (2 at 2.30, 2 at 2.32 and 1 at 2.48 Å) and 1 Nb at 2.58 Å", "B2": "2 B at 1.77 and 1.80 Å (115° apart), 1 Ir at 2.24 Å and 6 V (2 at 2.28 and 4 at 2.31 Å)", "B3, B6 and B7": "2 B at 1.76 to 1.84 Å (115 to 116° apart), 4 V at 2.26 to 2.32 Å, 1 Ir at 2.29 to 2.34 Å and 2 Nb at 2.38 to 2.39 Å", "B4": "1 B at 1.81 Å, 2 Ir at 2.20 Å, 3 V (2 at 2.29 and 1 at 2.60 Å) and 3 Nb (2 at 2.39 and 1 at 2.50 Å)", "B5": "1 B at 1.82 Å, 2 Ir at 2.17 Å, 4 V (2 at 2.28, 1 at 2.49 and 1 at 2.61 Å) and 2 Nb at 2.41 Å", "B8": "1 B at 1.84 Å, 2 Ir at 2.20 Å, 3 V (2 at 2.30 and 1 at 2.55 Å) and 3 Nb (2 at 2.39 and 1 at 2.51 Å)"}, "lowest_mixture_of_other_formulas": [{"formula": "V3B4", "space_group": "P-4m2", "share_of_atoms": 0.272, "formation_energy_eV_per_atom": -0.882, "structure_is_from": "our own calculations"}, {"formula": "VB", "space_group": "Cmcm", "share_of_atoms": 0.267, "formation_energy_eV_per_atom": -0.917, "structure_is_from": "the Materials Project"}, {"formula": "NbIr3", "space_group": "P6_3/mmc", "share_of_atoms": 0.267, "formation_energy_eV_per_atom": -0.687, "structure_is_by_analogy": true}, {"formula": "Nb3B4", "space_group": "Immm", "share_of_atoms": 0.194, "formation_energy_eV_per_atom": -0.837, "structure_is_from": "the Materials Project"}], "energy_above_that_mixture_meV_per_atom": 81}, "structure": {"cell": {"a": 7.259, "b": 3.204, "c": 9.316, "beta": 90.14}, "sites": [["Nb", "1a", 0, 0, 0], ["Nb", "1a", 0.3541, 0, 0.2592], ["Nb", "1b", 0.4996, 0.5, 0.7569], ["V", "1a", 0.6082, 0, 0.9946], ["V", "1a", 0.7494, 0, 0.2694], ["V", "1b", 0.1042, 0.5, 0.7637], ["V", "1b", 0.2437, 0.5, 0.494], ["V", "1b", 0.8592, 0.5, 0.4989], ["Ir", "1a", 0.5484, 0, 0.5208], ["Ir", "1a", 0.8101, 0, 0.7333], ["Ir", "1b", 0.0423, 0.5, 0.2401], ["Ir", "1b", 0.3108, 0.5, 0.021], ["B", "1a", 0.0473, 0, 0.3992], ["B", "1a", 0.0565, 0, 0.5894], ["B", "1a", 0.2854, 0, 0.6649], ["B", "1a", 0.2937, 0, 0.8596], ["B", "1b", 0.5628, 0.5, 0.3647], ["B", "1b", 0.5671, 0.5, 0.1692], ["B", "1b", 0.7889, 0.5, 0.0924], ["B", "1b", 0.7963, 0.5, 0.8951]], "relaxed_in": "r²SCAN", "before_relaxation": {"source": "a calculated one from the Alexandria database", "space_group": "Pm", "cell": {"a": 7.304, "b": 3.235, "c": 9.339, "beta": 90.15}, "sites": [["Nb", "1a", 0, 0, 0], ["Nb", "1a", 0.3563, 0, 0.2578], ["Nb", "1b", 0.4999, 0.5, 0.7558], ["V", "1a", 0.6082, 0, 0.9942], ["V", "1a", 0.7513, 0, 0.2681], ["V", "1b", 0.1046, 0.5, 0.7624], ["V", "1b", 0.246, 0.5, 0.4937], ["V", "1b", 0.8617, 0.5, 0.4992], ["Ir", "1a", 0.5505, 0, 0.5189], ["Ir", "1a", 0.811, 0, 0.7335], ["Ir", "1b", 0.0436, 0.5, 0.2409], ["Ir", "1b", 0.3112, 0.5, 0.0191], ["B", "1a", 0.049, 0, 0.3985], ["B", "1a", 0.0586, 0, 0.5886], ["B", "1a", 0.286, 0, 0.6647], ["B", "1a", 0.2941, 0, 0.859], ["B", "1b", 0.5646, 0.5, 0.3639], ["B", "1b", 0.5689, 0.5, 0.1687], ["B", "1b", 0.7892, 0.5, 0.0915], ["B", "1b", 0.7965, 0.5, 0.8943]]}}, "notes_on_the_results": {"notes": ["The formation energy is relative to bcc Nb, bcc V, fcc Ir and α-rhombohedral B.", "The NbIr₃ in the mixture lies 9 meV per atom below a measured form, which is in space group Pm-3m (COD 1538111).", "No lower state came from starting with parallel or opposed spins."]}, "run_times": {"relaxation_and_ground_state": ["The learned potential PET-OMat, first guess at the structure, which DFT may not use (20 atoms): 14 s on 4 vCPUs (Intel Xeon).", "r²SCAN single point (20 atoms, 48 k-points, spin-polarised): 56 s on 4 vCPUs (Intel Xeon).", "r²SCAN single point, 13 runs (20 atoms): from 10 s (144 k-points, light settings) to 46 s (400 k-points) on 16 vCPUs, summing to 4.3 min.", "r²SCAN relaxation (20 atoms, 180 k-points, 6 steps): 17 s on 16 vCPUs (AMD EPYC).", "r²SCAN single point with band energies (20 atoms, 216 k-points, bands at 306 k-points): 52 s on 16 vCPUs (Intel Xeon).", "r²SCAN single point with density of states (20 atoms, 108 k-points, 864-point k-mesh for the density of states): 34 s on 16 vCPUs (Intel Xeon).", "r²SCAN+SOC single point with density of states (20 atoms, 108 k-points, 864-point k-mesh for the density of states): 2.4 min on 16 vCPUs (Intel Xeon).", "Together these used 2.3 vCPU-hours."]}}